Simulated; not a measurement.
{"formula": "CH4N2S", "space_group": "Pmc2_1", "property": "spin–orbit splittings at the band edges", "method": {"name": "r²SCAN with spin–orbit coupling", "program": "dft", "known_error": "In our tests on 11 semiconductors with no atom heavier than tellurium, r²SCAN's split-off energies were typically 5% under the measured ones (in Carrier and Wei, arXiv:cond-mat/0403409), while its gaps are usually too narrow, and its spin splittings have had only one test against measurement (Sakano et al., arXiv:1205.3005)."}, "notes": ["The bands, and so the gap, were made self-consistent with spin–orbit coupling, with no atom moved.", "Coordinates of k are in the reciprocal axes of the conventional cell.", "The remaining notes are on the crystal's structure and ground state.", "In a crystal of molecules, the gap in r²SCAN+rVV10 was typically 35 to 45% narrower than by G₀W₀ in our tests."], "structure": {"cell": {"a": 8.443, "b": 5.493, "c": 7.223}, "sites": [["C", "2a", 0, 0.023, 0], ["C", "2b", 0.5, 0.3729, 0.1687], ["H", "4c", 0.1335, 0.279, 0.4518], ["H", "4c", 0.2412, -0.0138, 0.998], ["H", "4c", 0.2595, 0.4108, 0.173], ["H", "4c", 0.3667, 0.3669, 0.7961], ["N", "4c", 0.1351, 0.099, 0.482], ["N", "4c", 0.3644, 0.4752, 0.2223], ["S", "2a", 0, 0.3285, 0.0478], ["S", "2b", 0.5, 0.1163, 0.0338]], "relaxed_in": "r²SCAN+rVV10", "starting_structure": "a calculated one from the Materials Project"}, "values": {"r²SCAN_gap_without_the_coupling_eV": 3.68, "r²SCAN_gap_with_the_coupling_eV": 3.68, "valence_top_at": "zone-boundary point k = (0.5, 0.5, 0)", "conduction_bottom_at": "zone-boundary point k = (0, 0.5, 0)", "valence_spin_splitting_meV": 0, "valence_spin_splitting_coefficient_α_eV_Å": "under 0.05", "conduction_spin_splitting_meV": 0, "conduction_spin_splitting_coefficient_α_eV_Å": "under 0.05"}, "ground_state": {"method": "r²SCAN+rVV10", "program": "dft", "energy_above_hull_meV_per_atom": 19, "magnetic_order": "none"}, "notes_on_the_results": {"notes": ["Without the coupling, neither edge is a threefold level that lies clear of the other bands, so no split-off energy is given.", "Spins at the valence edge: the band's two branches lie within 1 meV of each other. Near the zone-boundary point k = (0.5, 0.5, 0) they have no splitting that is linear in k, or one with a coefficient under 0.05 eV Å. The fit gives about 0.006, which is too small to be resolved here.", "Spins at the conduction edge: the band's two branches lie within 1 meV of each other. Near the zone-boundary point k = (0, 0.5, 0) they have no splitting that is linear in k, or one with a coefficient under 0.05 eV Å."]}, "run_times": {"this_property": ["r²SCAN single point (32 atoms, 36 k-points): 8 s on 4 vCPUs (AMD EPYC).", "r²SCAN single point (32 atoms, 120 k-points): 11 s on 16 vCPUs (AMD EPYC).", "r²SCAN single point with band energies, 2 runs (32 atoms, 36 k-points): 7 s (bands at 14 k-points) and 14 s (bands at 57 k-points) on 16 vCPUs (AMD EPYC).", "r²SCAN+SOC single point with band energies (32 atoms, 36 k-points, with a search for the band edges over many further k-points): 62 s on 16 vCPUs (AMD EPYC).", "Together these used 26 vCPU-minutes."]}}